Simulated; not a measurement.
{"material": "amorphous Al₀.₆Zr₀.₄O₁.₇ on InAlAs₂", "family": "amorphous insulators on silicon, germanium and other cubic channels", "design": {"channel": "InAlAs2", "host": "Al", "guest": "Zr", "share": 0.4, "nitrogen": 0}, "what": "one periodic stack of amorphous Al₀.₆Zr₀.₄O₁.₇ and InAlAs₂(001), with two interfaces", "formula": "Al58In24Zr23As40O109", "method": "A stack is periodic, with two abrupt interfaces on InAlAs₂(001), and has no native oxide, interlayer, hydrogen or fixed charge. Both of the channel's faces end in Al and In. The insulator has just enough extra anions to take the electrons of the faces' cut bonds. The channel is an unstrained, ordered cell of eight atoms, and not a random alloy. The insulator was melted and quenched between the faces by the learned potential PET-MAD, with every mass set to 25 u, under restraints that keep the channel whole, its back bonds free of anions, the anions apart and the film unpolarised. Then r²SCAN relaxed it for up to about eight steps at one k-point, with the channel's inner planes held, and lined up the two sides by the potentials at their atoms. The insulator's edges are medians over 6 cells of the glass alone, which PET-MAD quenched and r²SCAN relaxed. They are from PBE0 with 1/ε∞ of exact exchange, in one snapshot of PET-MAD's zero-point and 300 K vibrations. The channel's edges are HSE06's at r²SCAN's lattice, with the valence edge raised as spin–orbit coupling raises r²SCAN's. The code is our DFT code, but for the channel's lattice and spin–orbit shift and the glass's ε∞, which are VASP's.", "check_against_measurements": {"summary": "This method failed its check, against internal photoemission from one group on 12 channels and photoemission from seven groups on silicon. Between channels, a change in the insulator's conduction edge over the channel's valence edge was 0.68 eV off (root mean square), where 0.5 was allowed and predicting no change gives 0.70. A change of insulator was 0.69 eV off for electrons, against 0.64, and 0.87 for holes, against 0.92. Without silica, both were about twice as far off as predicting no change. Against internal photoemission, the conduction edges of insulators other than silica lay 0.5 eV too low on silicon, on average, and 0.5 eV too high on germanium. Barriers for holes were 0.7 eV too high on average, and Al₂O₃'s and HfO₂'s on silicon 0.9 to 2.3 eV too high. Nine of the alloy channels weren't compared, SiGe among them. The channel's gap, which the barrier for electrons subtracts, is unchecked, as are the density, the permittivity and the bonds.", "properties": {}}, "caveats": ["The potential feels no long-range field, and it sets where the ions near the interface end up, and so the interface's dipole. Melting eight pairs again in r²SCAN moved their mean barriers by up to 0.7 eV, and the standard errors leave that out.", "A stack has a gap if r²SCAN gives it over 0.3 eV at its one k-point. The others are averaged in, and the mean is unsound if they are the majority.", "By our own rule, a cell is partly crystallised if its cations' strongest Bragg peak is over half a perfect crystal's. Glassy ones have 0.15 to 0.4 of it, and some lie between.", "The hybrid's gaps of these glasses can miss those of real films by about 2 eV either way. Silica's is 9.9 eV against a measured 8.9 (Afanas'ev and Stesmans, 2000)."], "against_photoemission": "This very pair wasn't compared. In the check's Al₂O₃ on InAlAs₂, the insulator's conduction edge over the channel's valence edge is 0.50 eV below one group's measured value, and the barrier for holes is 1.56 eV above what follows from that group's gap of the insulator. This design may miss by another amount.", "this_stack": {"electron_barrier_ev": 1.329, "hole_barrier_ev": 3.947, "r2scan_gap_at_one_k_point_ev": 1.651}, "mean_of_all_stacks": {"electron_barrier_ev": 1.869, "hole_barrier_ev": 3.407, "percent_with_a_gap": 100.0}, "partly_crystallised": false, "strongest_bragg_peak_of_the_cations": 0.215, "mean_atom_of_the_channel_faces": {"bonds_to_insulator_anions": 2.438, "bonds_to_insulator_cations": 0.312, "bonds_along_the_face": 0.0, "share_with_under_four_bonds": 0.0}, "largest_force_left_ev_angstrom": 0.104, "quench_ps": 14.1, "structure_from_learned_potential": {"lattice_angstrom": [[11.771, 0.0, 0.0], [0.0, 11.771, 0.0], [0.0, 0.0, 31.24]], "sites_fractional": [["Al", 0.992, 0.9791, 0.4856], ["In", 0.1748, 0.2399, 0.4832], ["Al", 0.9905, 0.5147, 0.4676], ["In", 0.2132, 0.7003, 0.4537], ["Al", 0.482, 0.0229, 0.4632], ["In", 0.7955, 0.2858, 0.4592], ["Al", 0.5349, 0.4899, 0.4907], ["In", 0.7484, 0.7305, 0.4832], ["As", 0.1012, 0.3777, 0.4231], ["As", 0.3616, 0.1513, 0.4236], ["As", 0.1044, 0.8756, 0.4217], ["As", 0.3963, 0.6055, 0.4255], ["As", 0.6132, 0.3783, 0.4269], ["As", 0.9031, 0.1198, 0.4239], ["As", 0.6093, 0.8717, 0.4309], ["As", 0.8738, 0.636, 0.4219], ["Al", 0.9992, 0.2487, 0.375], ["In", 0.2508, 0.0022, 0.3774], ["Al", 0.9965, 0.7499, 0.375], ["In", 0.2517, 0.494, 0.3773], ["Al", 0.497, 0.2508, 0.3779], ["In", 0.7482, 0.9989, 0.3805], ["Al", 0.4968, 0.7474, 0.3793], ["In", 0.7457, 0.5006, 0.3768], ["As", 0.1142, 0.125, 0.3297], ["As", 0.3858, 0.375, 0.3297], ["As", 0.1142, 0.625, 0.3297], ["As", 0.3858, 0.875, 0.3297], ["As", 0.6142, 0.125, 0.3297], ["As", 0.8858, 0.375, 0.3297], ["As", 0.6142, 0.625, 0.3297], ["As", 0.8858, 0.875, 0.3297], ["Al", 0.0, 0.0, 0.2826], ["In", 0.25, 0.25, 0.2826], ["Al", 0.0, 0.5, 0.2826], ["In", 0.25, 0.75, 0.2826], ["Al", 0.5, 0.0, 0.2826], ["In", 0.75, 0.25, 0.2826], ["Al", 0.5, 0.5, 0.2826], ["In", 0.75, 0.75, 0.2826], ["As", 0.1142, 0.375, 0.2355], ["As", 0.3858, 0.125, 0.2355], ["As", 0.1142, 0.875, 0.2355], ["As", 0.3858, 0.625, 0.2355], ["As", 0.6142, 0.375, 0.2355], ["As", 0.8858, 0.125, 0.2355], ["As", 0.6142, 0.875, 0.2355], ["As", 0.8858, 0.625, 0.2355], ["Al", 0.0, 0.25, 0.1884], ["In", 0.25, 0.0, 0.1884], ["Al", 0.0, 0.75, 0.1884], ["In", 0.25, 0.5, 0.1884], ["Al", 0.5, 0.25, 0.1884], ["In", 0.75, 0.0, 0.1884], ["Al", 0.5, 0.75, 0.1884], ["In", 0.75, 0.5, 0.1884], ["As", 0.1142, 0.125, 0.1413], ["As", 0.3858, 0.375, 0.1413], ["As", 0.1142, 0.625, 0.1413], ["As", 0.3858, 0.875, 0.1413], ["As", 0.6142, 0.125, 0.1413], ["As", 0.8858, 0.375, 0.1413], ["As", 0.6142, 0.625, 0.1413], ["As", 0.8858, 0.875, 0.1413], ["Al", 0.0052, 0.9953, 0.0927], ["In", 0.2528, 0.2493, 0.0961], ["Al", 0.0013, 0.4997, 0.0927], ["In", 0.2542, 0.7476, 0.0921], ["Al", 0.5094, 0.9916, 0.0961], ["In", 0.754, 0.2567, 0.0904], ["Al", 0.5029, 0.5063, 0.0911], ["In", 0.752, 0.7533, 0.0906], ["As", 0.1147, 0.3673, 0.0508], ["As", 0.4067, 0.1312, 0.0561], ["As", 0.1253, 0.8758, 0.043], ["As", 0.3971, 0.642, 0.0398], ["As", 0.6188, 0.3879, 0.0424], ["As", 0.9071, 0.1278, 0.0438], ["As", 0.606, 0.8716, 0.0427], ["As", 0.9045, 0.6395, 0.0413], ["Al", 0.0547, 0.2107, 0.9902], ["In", 0.2799, 0.0093, 0.0091], ["Al", 0.0347, 0.7486, 0.9859], ["In", 0.2709, 0.4811, 0.011], ["Al", 0.5015, 0.2405, 0.9981], ["In", 0.7299, 0.0305, 0.0098], ["Al", 0.4791, 0.7733, 0.9764], ["In", 0.7376, 0.5436, 0.0007], ["O", 0.9075, 0.4111, 0.495], ["Al", 0.158, 0.5539, 0.9188], ["Zr", 0.8381, 0.3887, 0.7589], ["O", 0.3638, 0.0861, 0.7273], ["O", 0.0299, 0.1935, 0.8207], ["O", 0.7587, 0.0284, 0.9386], ["Al", 0.6581, 0.8691, 0.6979], ["O", 0.0431, 0.8446, 0.8001], ["O", 0.8854, 0.7034, 0.5301], ["O", 0.0283, 0.387, 0.7576], ["O", 0.534, 0.9857, 0.9031], ["O", 0.4543, 0.4064, 0.6407], ["O", 0.2767, 0.9659, 0.5768], ["Al", 0.6537, 0.305, 0.5534], ["Al", 0.1801, 0.854, 0.7795], ["Zr", 0.9215, 0.9926, 0.9291], ["Al", 0.033, 0.7177, 0.534], ["Al", 0.1034, 0.2943, 0.7918], ["O", 0.3759, 0.9875, 0.5023], ["Al", 0.0095, 0.7681, 0.6394], ["Al", 0.8749, 0.2002, 0.6624], ["O", 0.5866, 0.4003, 0.833], ["O", 0.4607, 0.3118, 0.7451], ["Zr", 0.3177, 0.7032, 0.6953], ["O", 0.0918, 0.893, 0.6497], ["O", 0.0729, 0.2615, 0.5455], ["Al", 0.4891, 0.0105, 0.7511], ["Zr", 0.523, 0.4509, 0.7754], ["O", 0.5366, 0.3741, 0.5301], ["Zr", 0.9269, 0.3525, 0.5577], ["O", 0.3817, 0.5141, 0.7995], ["O", 0.049, 0.0514, 0.5901], ["O", 0.8877, 0.0435, 0.662], ["O", 0.0412, 0.4835, 0.891], ["Al", 0.4045, 0.9201, 0.913], ["O", 0.4743, 0.7128, 0.8381], ["Zr", 0.2183, 0.9303, 0.5198], ["O", 0.0804, 0.6164, 0.4934], ["O", 0.5249, 0.9205, 0.7093], ["O", 0.6196, 0.308, 0.9056], ["O", 0.7635, 0.5399, 0.9319], ["O", 0.7253, 0.219, 0.6595], ["O", 0.3179, 0.2631, 0.6853], ["Zr", 0.4444, 0.0757, 0.5573], ["O", 0.3281, 0.1849, 0.8093], ["Al", 0.2842, 0.2901, 0.8475], ["O", 0.9448, 0.2525, 0.6149], ["Al", 0.0643, 0.2952, 0.7074], ["O", 0.2182, 0.8644, 0.7249], ["O", 0.5941, 0.1857, 0.5802], ["O", 0.2613, 0.6014, 0.8757], ["O", 0.1867, 0.0049, 0.792], ["Zr", 0.23, 0.5756, 0.8093], ["Zr", 0.5893, 0.3283, 0.6872], ["O", 0.285, 0.3632, 0.5086], ["Al", 0.5253, 0.5422, 0.6497], ["Al", 0.8344, 0.6947, 0.7208], ["Zr", 0.0026, 0.0242, 0.8118], ["O", 0.0094, 0.4735, 0.5843], ["Al", 0.3146, 0.0339, 0.8239], ["O", 0.6548, 0.9012, 0.6436], ["O", 0.122, 0.0629, 0.4945], ["O", 0.4443, 0.1812, 0.9455], ["O", 0.9091, 0.285, 0.7071], ["Zr", 0.61, 0.1224, 0.9198], ["O", 0.4942, 0.6946, 0.6643], ["O", 0.6375, 0.5954, 0.5021], ["O", 0.078, 0.6459, 0.6677], ["O", 0.6838, 0.7641, 0.5524], ["Al", 0.6399, 0.6183, 0.9169], ["O", 0.9961, 0.1411, 0.9411], ["Al", 0.2237, 0.9276, 0.6283], ["O", 0.5273, 0.1724, 0.6723], ["Al", 0.9198, 0.9927, 0.6083], ["O", 0.2504, 0.0566, 0.6556], ["Zr", 0.1672, 0.0403, 0.7147], ["Zr", 0.1392, 0.5425, 0.6159], ["O", 0.3124, 0.978, 0.8747], ["O", 0.2678, 0.5595, 0.5736], ["O", 0.1885, 0.2504, 0.8887], ["O", 0.9608, 0.8544, 0.9592], ["O", 0.6042, 0.6885, 0.9641], ["Al", 0.3846, 0.125, 0.6684], ["O", 0.6278, 0.1618, 0.985], ["O", 0.5891, 0.5736, 0.597], ["O", 0.8879, 0.5548, 0.7256], ["O", 0.2275, 0.6051, 0.7398], ["O", 0.2615, 0.7601, 0.5175], ["Al", 0.7662, 0.877, 0.7807], ["O", 0.2004, 0.386, 0.8165], ["O", 0.9333, 0.6814, 0.8592], ["O", 0.3914, 0.3477, 0.9923], ["Al", 0.5742, 0.6574, 0.5505], ["O", 0.7612, 0.2272, 0.5238], ["O", 0.0813, 0.1747, 0.6737], ["O", 0.6932, 0.1426, 0.8573], ["O", 0.1118, 0.6549, 0.9552], ["O", 0.1232, 0.42, 0.6829], ["Zr", 0.0683, 0.5502, 0.7229], ["Al", 0.3345, 0.23, 0.7458], ["Zr", 0.7162, 0.0511, 0.5324], ["O", 0.6128, 0.6048, 0.7774], ["O", 0.1999, 0.1664, 0.9797], ["O", 0.9182, 0.7918, 0.6893], ["O", 0.8181, 0.6291, 0.615], ["O", 0.8251, 0.4584, 0.8199], ["O", 0.4207, 0.763, 0.9199], ["Al", 0.9698, 0.7176, 0.8082], ["O", 0.9764, 0.9818, 0.8701], ["Al", 0.3073, 0.3973, 0.6592], ["O", 0.3554, 0.2123, 0.571], ["Al", 0.9088, 0.9409, 0.7028], ["Al", 0.4133, 0.7926, 0.7963], ["O", 0.3929, 0.9103, 0.9709], ["O", 0.8264, 0.002, 0.802], ["Zr", 0.1113, 0.1974, 0.606], ["O", 0.4554, 0.7485, 0.5704], ["Zr", 0.302, 0.2763, 0.9434], ["O", 0.6375, 0.8294, 0.7982], ["Al", 0.727, 0.5164, 0.6108], ["O", 0.7888, 0.2436, 0.7936], ["O", 0.0599, 0.6085, 0.7885], ["O", 0.1724, 0.2243, 0.7467], ["Zr", 0.3591, 0.3906, 0.5598], ["Al", 0.8148, 0.7398, 0.5786], ["O", 0.3232, 0.8218, 0.6441], ["O", 0.5084, 0.5449, 0.9007], ["Al", 0.7177, 0.1099, 0.8025], ["O", 0.8495, 0.9808, 0.5044], ["O", 0.453, 0.0255, 0.6267], ["O", 0.2276, 0.3686, 0.6108], ["O", 0.2411, 0.449, 0.9441], ["O", 0.5103, 0.521, 0.7102], ["O", 0.5835, 0.9696, 0.571], ["O", 0.6651, 0.4621, 0.6573], ["Al", 0.3431, 0.6654, 0.5473], ["O", 0.4396, 0.5657, 0.5262], ["O", 0.771, 0.9294, 0.7265], ["Zr", 0.7324, 0.3115, 0.8527], ["O", 0.0339, 0.3412, 0.963], ["O", 0.0769, 0.7003, 0.5891], ["O", 0.8639, 0.3441, 0.8897], ["O", 0.8507, 0.7505, 0.7745], ["O", 0.7903, 0.0583, 0.5903], ["O", 0.6778, 0.3826, 0.74], ["O", 0.2676, 0.7553, 0.8051], ["O", 0.689, 0.7228, 0.7083], ["O", 0.5642, 0.0951, 0.5018], ["O", 0.6981, 0.6495, 0.8663], ["Al", 0.622, 0.6969, 0.8225], ["Al", 0.5607, 0.6583, 0.7265], ["Zr", 0.8721, 0.5391, 0.8781], ["O", 0.7554, 0.3993, 0.5768], ["Zr", 0.0249, 0.3008, 0.905], ["Zr", 0.493, 0.8473, 0.6223], ["O", 0.9018, 0.8441, 0.6046], ["O", 0.386, 0.3387, 0.8823], ["O", 0.6026, 0.0846, 0.771], ["O", 0.0547, 0.8631, 0.518], ["Al", 0.5176, 0.4004, 0.8843], ["O", 0.0089, 0.0062, 0.7373], ["Al", 0.4053, 0.6507, 0.8842], ["O", 0.2949, 0.5551, 0.6606], ["O", 0.4107, 0.9435, 0.7936], ["O", 0.4352, 0.7305, 0.7445], ["Zr", 0.6378, 0.0814, 0.6304]]}, "structure_after_r2scan": {"lattice_angstrom": [[11.771, 0.0, 0.0], [0.0, 11.771, 0.0], [0.0, 0.0, 31.24]], "sites_fractional": [["Al", 0.9862, 0.9722, 0.4859], ["In", 0.1686, 0.2308, 0.4818], ["Al", 0.9845, 0.5083, 0.4685], ["In", 0.2067, 0.6907, 0.4554], ["Al", 0.4763, 0.0159, 0.4629], ["In", 0.7894, 0.2798, 0.4594], ["Al", 0.5282, 0.4847, 0.491], ["In", 0.7425, 0.7236, 0.4845], ["As", 0.0974, 0.3746, 0.4235], ["As", 0.358, 0.1485, 0.4246], ["As", 0.104, 0.8694, 0.4236], ["As", 0.3933, 0.6039, 0.427], ["As", 0.6096, 0.3747, 0.4275], ["As", 0.9005, 0.1164, 0.4246], ["As", 0.6068, 0.8666, 0.4319], ["As", 0.8702, 0.6334, 0.4229], ["Al", 0.9962, 0.246, 0.375], ["In", 0.2481, 0.9992, 0.3776], ["Al", 0.9941, 0.7474, 0.3754], ["In", 0.2499, 0.492, 0.3775], ["Al", 0.4939, 0.2479, 0.3777], ["In", 0.7454, 0.9954, 0.3806], ["Al", 0.4939, 0.745, 0.3792], ["In", 0.7433, 0.4977, 0.3768], ["As", 0.1142, 0.125, 0.3297], ["As", 0.3858, 0.375, 0.3297], ["As", 0.1142, 0.625, 0.3297], ["As", 0.3858, 0.875, 0.3297], ["As", 0.6142, 0.125, 0.3297], ["As", 0.8858, 0.375, 0.3297], ["As", 0.6142, 0.625, 0.3297], ["As", 0.8858, 0.875, 0.3297], ["Al", 0.0, 0.0, 0.2826], ["In", 0.25, 0.25, 0.2826], ["Al", 0.0, 0.5, 0.2826], ["In", 0.25, 0.75, 0.2826], ["Al", 0.5, 0.0, 0.2826], ["In", 0.75, 0.25, 0.2826], ["Al", 0.5, 0.5, 0.2826], ["In", 0.75, 0.75, 0.2826], ["As", 0.1142, 0.375, 0.2355], ["As", 0.3858, 0.125, 0.2355], ["As", 0.1142, 0.875, 0.2355], ["As", 0.3858, 0.625, 0.2355], ["As", 0.6142, 0.375, 0.2355], ["As", 0.8858, 0.125, 0.2355], ["As", 0.6142, 0.875, 0.2355], ["As", 0.8858, 0.625, 0.2355], ["Al", 0.0, 0.25, 0.1884], ["In", 0.25, 0.0, 0.1884], ["Al", 0.0, 0.75, 0.1884], ["In", 0.25, 0.5, 0.1884], ["Al", 0.5, 0.25, 0.1884], ["In", 0.75, 0.0, 0.1884], ["Al", 0.5, 0.75, 0.1884], ["In", 0.75, 0.5, 0.1884], ["As", 0.1142, 0.125, 0.1413], ["As", 0.3858, 0.375, 0.1413], ["As", 0.1142, 0.625, 0.1413], ["As", 0.3858, 0.875, 0.1413], ["As", 0.6142, 0.125, 0.1413], ["As", 0.8858, 0.375, 0.1413], ["As", 0.6142, 0.625, 0.1413], ["As", 0.8858, 0.875, 0.1413], ["Al", 0.0039, 0.995, 0.093], ["In", 0.2507, 0.2506, 0.0967], ["Al", 0.0005, 0.4991, 0.0928], ["In", 0.2532, 0.7481, 0.0924], ["Al", 0.5081, 0.9907, 0.0958], ["In", 0.753, 0.2558, 0.0914], ["Al", 0.5017, 0.5047, 0.0917], ["In", 0.7512, 0.7525, 0.091], ["As", 0.1107, 0.3645, 0.0503], ["As", 0.4016, 0.1291, 0.0565], ["As", 0.1196, 0.8716, 0.0432], ["As", 0.3944, 0.6384, 0.0407], ["As", 0.6151, 0.3829, 0.0431], ["As", 0.9021, 0.1265, 0.0446], ["As", 0.6023, 0.8661, 0.0426], ["As", 0.8995, 0.6356, 0.0414], ["Al", 0.0482, 0.2085, 0.9917], ["In", 0.2747, 0.0051, 0.0103], ["Al", 0.0276, 0.7423, 0.9871], ["In", 0.2687, 0.4769, 0.0115], ["Al", 0.4958, 0.2357, 0.9988], ["In", 0.7257, 0.0267, 0.0111], ["Al", 0.4729, 0.7654, 0.9781], ["In", 0.7289, 0.5419, 0.0016], ["O", 0.8999, 0.406, 0.4961], ["Al", 0.1489, 0.5462, 0.9199], ["Zr", 0.8277, 0.3774, 0.7599], ["O", 0.3524, 0.075, 0.7279], ["O", 0.0204, 0.1853, 0.8211], ["O", 0.7529, 0.0234, 0.9402], ["Al", 0.6467, 0.8605, 0.6992], ["O", 0.0297, 0.8354, 0.8014], ["O", 0.8769, 0.6975, 0.5327], ["O", 0.018, 0.3785, 0.7583], ["O", 0.528, 0.9751, 0.9066], ["O", 0.4505, 0.3937, 0.6406], ["O", 0.2701, 0.9558, 0.5765], ["Al", 0.6446, 0.2961, 0.5532], ["Al", 0.1669, 0.8434, 0.7812], ["Zr", 0.9146, 0.9864, 0.9302], ["Al", 0.025, 0.711, 0.5355], ["Al", 0.0939, 0.2854, 0.7919], ["O", 0.3702, 0.9773, 0.5019], ["Al", 0.0055, 0.7614, 0.6412], ["Al", 0.8667, 0.1889, 0.6632], ["O", 0.5776, 0.3922, 0.8333], ["O", 0.4466, 0.3026, 0.7467], ["Zr", 0.3038, 0.69, 0.695], ["O", 0.0869, 0.8876, 0.6537], ["O", 0.0615, 0.2528, 0.5466], ["Al", 0.4769, 0.9999, 0.7524], ["Zr", 0.5116, 0.441, 0.7759], ["O", 0.529, 0.3665, 0.5297], ["Zr", 0.917, 0.3448, 0.5579], ["O", 0.3715, 0.5042, 0.8014], ["O", 0.0405, 0.0405, 0.592], ["O", 0.8779, 0.0327, 0.6626], ["O", 0.0327, 0.4762, 0.8919], ["Al", 0.3972, 0.9102, 0.9147], ["O", 0.4622, 0.7039, 0.8387], ["Zr", 0.212, 0.9217, 0.5188], ["O", 0.0729, 0.6087, 0.4957], ["O", 0.5137, 0.9085, 0.7114], ["O", 0.6114, 0.3018, 0.9063], ["O", 0.7565, 0.5323, 0.9322], ["O", 0.7167, 0.2078, 0.6605], ["O", 0.3088, 0.2523, 0.6855], ["Zr", 0.4355, 0.0663, 0.5569], ["O", 0.3151, 0.1736, 0.8103], ["Al", 0.2742, 0.2804, 0.8482], ["O", 0.933, 0.2435, 0.6156], ["Al", 0.0528, 0.2855, 0.7076], ["O", 0.2063, 0.8527, 0.7268], ["O", 0.5857, 0.1778, 0.5808], ["O", 0.2521, 0.5936, 0.8769], ["O", 0.175, 0.9933, 0.7942], ["Zr", 0.2184, 0.5645, 0.8106], ["Zr", 0.5837, 0.3172, 0.6876], ["O", 0.2714, 0.3572, 0.5096], ["Al", 0.5173, 0.5312, 0.6505], ["Al", 0.8225, 0.6845, 0.7211], ["Zr", 0.9917, 0.0167, 0.8122], ["O", 0.9994, 0.4633, 0.5867], ["Al", 0.303, 0.023, 0.8252], ["O", 0.6433, 0.8935, 0.6451], ["O", 0.1153, 0.0566, 0.4969], ["O", 0.4379, 0.1744, 0.9467], ["O", 0.8981, 0.2714, 0.709], ["Zr", 0.6018, 0.1143, 0.9214], ["O", 0.4837, 0.6828, 0.6657], ["O", 0.6301, 0.5901, 0.5043], ["O", 0.0805, 0.6427, 0.6696], ["O", 0.6741, 0.7553, 0.5575], ["Al", 0.6315, 0.6098, 0.9173], ["O", 0.9902, 0.1348, 0.9426], ["Al", 0.2153, 0.9193, 0.6277], ["O", 0.5185, 0.1608, 0.6741], ["Al", 0.9092, 0.9839, 0.6086], ["O", 0.242, 0.0471, 0.6557], ["Zr", 0.1551, 0.0224, 0.7131], ["Zr", 0.1301, 0.5309, 0.6173], ["O", 0.3062, 0.9692, 0.8764], ["O", 0.2603, 0.5501, 0.5758], ["O", 0.1804, 0.2421, 0.89], ["O", 0.9534, 0.8494, 0.9609], ["O", 0.5981, 0.678, 0.9655], ["Al", 0.3758, 0.1142, 0.6692], ["O", 0.622, 0.1571, 0.986], ["O", 0.5808, 0.5627, 0.5985], ["O", 0.8773, 0.5455, 0.726], ["O", 0.2169, 0.5913, 0.7413], ["O", 0.2523, 0.75, 0.5193], ["Al", 0.7555, 0.867, 0.7815], ["O", 0.1894, 0.3764, 0.8177], ["O", 0.9217, 0.6733, 0.8602], ["O", 0.3874, 0.3437, 0.9921], ["Al", 0.5666, 0.6487, 0.5524], ["O", 0.7533, 0.2184, 0.5243], ["O", 0.0688, 0.1653, 0.6739], ["O", 0.6823, 0.1341, 0.8585], ["O", 0.104, 0.6482, 0.9562], ["O", 0.1012, 0.4133, 0.6822], ["Zr", 0.0569, 0.5416, 0.7234], ["Al", 0.3222, 0.2186, 0.7459], ["Zr", 0.7095, 0.0427, 0.5323], ["O", 0.5987, 0.5966, 0.7775], ["O", 0.1934, 0.1641, 0.9812], ["O", 0.9105, 0.7806, 0.6907], ["O", 0.8106, 0.6186, 0.6175], ["O", 0.8152, 0.4482, 0.8204], ["O", 0.4162, 0.7533, 0.9213], ["Al", 0.9575, 0.7078, 0.8089], ["O", 0.9684, 0.9781, 0.8708], ["Al", 0.3054, 0.3832, 0.658], ["O", 0.3506, 0.2048, 0.5702], ["Al", 0.8977, 0.9302, 0.7032], ["Al", 0.399, 0.781, 0.7964], ["O", 0.3846, 0.9005, 0.9725], ["O", 0.8145, 0.9917, 0.8034], ["Zr", 0.0991, 0.1897, 0.6063], ["O", 0.4465, 0.738, 0.5714], ["Zr", 0.2954, 0.2706, 0.9442], ["O", 0.6269, 0.8204, 0.7991], ["Al", 0.7191, 0.5064, 0.612], ["O", 0.7784, 0.2327, 0.7947], ["O", 0.0483, 0.5995, 0.7895], ["O", 0.1619, 0.2171, 0.7467], ["Zr", 0.352, 0.3831, 0.559], ["Al", 0.8071, 0.7304, 0.5814], ["O", 0.3144, 0.8132, 0.6448], ["O", 0.4992, 0.5361, 0.9017], ["Al", 0.706, 0.0998, 0.8037], ["O", 0.8435, 0.973, 0.5054], ["O", 0.4437, 0.0171, 0.6275], ["O", 0.2195, 0.3575, 0.6115], ["O", 0.234, 0.4428, 0.945], ["O", 0.5023, 0.509, 0.7106], ["O", 0.5735, 0.9615, 0.5724], ["O", 0.6589, 0.4524, 0.6588], ["Al", 0.3343, 0.655, 0.5484], ["O", 0.431, 0.5547, 0.5279], ["O", 0.761, 0.9192, 0.7274], ["Zr", 0.723, 0.3027, 0.8537], ["O", 0.0236, 0.3365, 0.9632], ["O", 0.0682, 0.6923, 0.5911], ["O", 0.8558, 0.3346, 0.89], ["O", 0.8388, 0.7398, 0.7751], ["O", 0.7805, 0.0477, 0.5907], ["O", 0.6671, 0.3697, 0.7412], ["O", 0.2544, 0.7448, 0.8067], ["O", 0.6773, 0.7141, 0.7091], ["O", 0.5565, 0.086, 0.503], ["O", 0.6862, 0.6406, 0.8665], ["Al", 0.6098, 0.6876, 0.8228], ["Al", 0.5472, 0.649, 0.7261], ["Zr", 0.864, 0.5295, 0.8789], ["O", 0.7453, 0.3897, 0.5777], ["Zr", 0.0162, 0.2907, 0.9059], ["Zr", 0.4845, 0.8392, 0.6223], ["O", 0.8953, 0.835, 0.6073], ["O", 0.3777, 0.3292, 0.8824], ["O", 0.5894, 0.0745, 0.7729], ["O", 0.047, 0.8562, 0.5195], ["Al", 0.5085, 0.3925, 0.8844], ["O", 0.9982, 0.9954, 0.7375], ["Al", 0.3961, 0.6421, 0.8852], ["O", 0.2876, 0.5384, 0.6626], ["O", 0.3974, 0.9319, 0.7943], ["O", 0.4198, 0.7176, 0.745], ["Zr", 0.6267, 0.073, 0.6304]]}, "definitions": "The barrier for holes is the channel's valence edge less the insulator's, and that for electrons is the insulator's conduction edge less the channel's. By our own rule, the glass's valence edge passes over one filled level for every 20 anions, which in oxides usually puts it 0.2 to 0.7 eV under the highest, and with nitrogen can put it further. Its conduction edge passes over up to as many empty levels that are spread over fewer than ten atoms.", "run_times": ["r²SCAN and HSE06 on the channel's crystal in our DFT code (8 atoms): 322 s on 16 vCPUs (Intel Xeon).", "melt, quench and vibrations of the glass with PET-MAD, 6 runs (108 atoms): 985 to 3,198 s each on 4 vCPUs (AMD EPYC, Intel Xeon).", "r²SCAN relaxation of the glass in our DFT code, 6 runs (108 atoms): 69 to 282 s each on 16 vCPUs (AMD EPYC, Intel Xeon).", "levels of the glass in our DFT code, once with HSE06 and twice with dielectric-dependent PBE0, 6 runs (108 atoms): 236 to 320 s each on 16 vCPUs (AMD EPYC).", "melt and quench of the insulator on the channel with PET-MAD, 10 runs (254 atoms): 1,048 to 1,678 s each on 16 vCPUs (AMD EPYC).", "r²SCAN relaxation of the stack in our DFT code, 10 runs (254 atoms): 205 to 710 s each on 16 vCPUs (AMD EPYC, Intel Xeon)."]}